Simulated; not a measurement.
{"material": "amorphous SiO₂/largely crystalline HfO₂ with an oxide layer of Ba", "family": "dipole layers between amorphous silica and largely crystalline hafnia", "design": {"dopant": "Ba", "codopant": null, "share": 50}, "added_cations_1e14_per_cm2": {"Ba": 7.26}, "method": "Learned potentials made this structure. NEP89 quenched the two films, and PET-MAD relaxed them, and then, with every mass set to 25 u, melted the middle of the stack at 5000 K, held it at 3200 K for 4.5 ps, cooled it to 1400 K in 9 ps and then to 100 K, and relaxed it. r²SCAN at 500 eV (PAW, Γ point, dipole correction) then relaxed it for up to 12 steps, towards 0.12 eV/Å. Atoms tagged 0 stayed where the potentials put them, and those tagged 2 moved as one body. The undoped stacks' and crystalline oxides' values were calculated beforehand in the DFT code, with the same PAW files. A threshold shift is the vacuum step of a blank, which is the same stack with a layer of HfO₂, less this stack's.", "check_against_measurements": "This method missed its check: for six elements, differences between mean shifts were 0.32 V off, where 0.25 was allowed and predicting no change gives 0.44. That supports a large change's direction, and not its size. The other quantities are unchecked. No measured shift was compared for Ba.", "limits": "There is no silicon channel, gate metal or fixed charge, and the layer was put at the interface by hand. The potentials have no explicit long-range electrostatics. PET-MAD's energies favour large dipoles more than r²SCAN's do, so it probably exaggerates differences between layers. The slab's free faces can set its gap. The melt's height is fixed by an assumed volume for each oxide, which the added thickness mostly repeats.", "note": "This is one small glass. Its step scatters from glass to glass by 0.6 to 1.2 V, depending on the layer, so only the mean of many is a prediction. A state's shares are as the DFT code divides it among the atoms, and another division would give other shares.", "zero_of_the_shifts": "The blank only adds HfO₂ to HfO₂, which should shift nothing, yet its vacuum step lies 0.26 ± 0.05 V from that of the stack with no layer, for an unknown cause. So the zero of these shifts is unsure by about that much, and those from the blank were mostly more negative than the measured ones.", "threshold_shift_of_all_cells_V": {"mean": -1.329, "standard_error": 0.079, "cells": 126, "mean_from_the_stack_with_no_layer": -1.066}, "r2SCAN": {"vacuum_step_hafnia_less_silica_eV": -0.031, "slab_gap_eV": 3.512, "highest_filled_state_shares": {"O": 0.88, "Si": 0.0, "Hf": 0.02, "Ba": 0.09}, "lowest_empty_state_shares": {"O": 0.67, "Si": 0.21, "Hf": 0.03, "Ba": 0.09}, "threshold_shift_V": -1.071, "largest_force_left_eV_per_angstrom": 0.073, "dopants": {"Ba": {"effective_coordination_number": 4.56, "oxygen_bond_angstrom": 2.623, "share_of_its_oxygens_on_Si": 0.38, "share_of_its_oxygens_on_Hf": 0.62}}, "Si_O_Si_bridges": 45, "oxygens_on_one_Si": 6, "O_O_bonds": 0}, "structure_from_the_learned_potentials": {"cell_angstrom": [10.5, 10.5, 30.0], "elements": "O Si O Si O O Si Si O Si O Si O O O O Si O O O O Si Si O O O Si O O O O O Si O O O O Si O O O O Si O O Si Si Si O O O Si O O Si O O O O O O Si Si O O O O O Si Si Si Si O O O O O Hf O Hf O Hf O O O O Hf O O O Hf O O O Hf Hf O O O O O Hf O O O Hf O O O O O Hf Hf Hf Hf Hf Hf O O Hf O O O O Hf Hf O Hf O O Hf O Hf O O O O Hf Hf Hf O O O O O O Ba O Ba Ba O Ba Ba O O O O Ba Ba Ba", "tags": "1100011110000011101010000110011010101000100101000000110010011111111111001212111211112212122112111112212212221221121221222122121222221111221212111111111111111111", "positions_angstrom": [[6.146, 8.245, 15.749], [6.156, 1.127, 10.513], [5.775, 4.204, 5.697], [0.482, 7.724, 6.34], [7.397, 4.171, 7.707], [2.84, 4.184, 10.239], [3.295, 0.628, 11.215], [5.204, 8.565, 14.486], [6.286, 4.898, 13.382], [7.151, 4.893, 6.26], [1.87, 5.605, 8.576], [2.647, 4.184, 8.586], [4.549, 8.046, 6.598], [10.038, 4.964, 7.572], [6.81, 2.419, 9.774], [4.835, 8.086, 10.289], [6.023, 6.991, 10.024], [0.224, 9.252, 5.796], [7.485, 7.777, 10.003], [6.677, 8.81, 7.711], [4.543, 1.022, 10.242], [1.114, 0.074, 6.249], [10.056, 5.0, 5.941], [2.691, 8.866, 8.501], [0.391, 0.531, 7.617], [1.073, 5.218, 12.078], [2.569, 5.393, 11.348], [0.072, 7.45, 7.916], [1.223, 1.496, 5.467], [10.106, 5.755, 10.035], [6.398, 1.246, 12.121], [8.544, 4.627, 5.436], [3.22, 8.309, 10.047], [0.797, 4.043, 5.46], [1.949, 1.477, 10.972], [3.434, 2.932, 5.752], [6.905, 10.282, 9.974], [5.918, 7.465, 7.229], [4.088, 4.281, 7.851], [10.306, 6.548, 5.458], [4.359, 4.926, 15.142], [8.363, 1.619, 7.802], [0.286, 5.98, 8.596], [10.448, 3.2, 10.984], [2.669, 10.062, 6.302], [7.357, 5.703, 12.402], [9.507, 0.617, 8.424], [7.537, 9.067, 9.057], [5.611, 6.534, 8.522], [2.092, 7.518, 6.288], [8.942, 9.605, 8.529], [4.738, 3.371, 6.654], [5.707, 1.443, 14.785], [9.934, 0.984, 9.934], [7.131, 2.637, 8.192], [1.788, 3.089, 7.714], [6.359, 5.829, 11.065], [5.706, 2.26, 7.425], [6.842, 6.506, 6.292], [3.666, 5.178, 12.513], [2.854, 9.559, 11.024], [5.441, 0.733, 13.39], [4.762, 5.499, 13.698], [3.874, 9.231, 15.057], [2.596, 6.922, 10.687], [7.819, 7.027, 13.111], [5.907, 9.631, 13.422], [10.383, 0.893, 12.52], [0.296, 1.609, 11.172], [10.172, 4.739, 11.309], [1.808, 2.898, 6.076], [3.081, 8.616, 6.936], [0.256, 2.739, 18.657], [1.955, 9.002, 24.56], [8.713, 2.706, 20.233], [5.456, 9.0, 24.556], [7.001, 8.283, 19.29], [0.159, 6.724, 20.396], [1.446, 7.096, 15.574], [3.706, 2.602, 24.122], [2.596, 3.026, 17.516], [3.732, 1.376, 20.415], [5.414, 0.184, 20.909], [1.857, 7.839, 20.698], [3.708, 4.072, 22.731], [7.208, 4.07, 22.74], [1.898, 4.122, 19.127], [1.964, 6.559, 24.504], [0.206, 8.095, 18.76], [0.205, 4.074, 22.743], [7.205, 2.598, 24.126], [9.034, 7.886, 20.682], [7.47, 5.484, 18.73], [8.955, 6.558, 24.511], [3.574, 6.638, 20.353], [0.027, 1.595, 20.448], [8.279, 3.416, 17.116], [3.674, 8.195, 19.016], [1.946, 5.336, 20.893], [1.959, 3.75, 24.552], [7.21, 1.345, 22.54], [8.789, 9.332, 19.221], [3.714, 6.6, 22.546], [0.198, 1.348, 22.545], [0.61, 1.647, 15.839], [5.458, 5.189, 23.028], [0.203, 9.32, 22.746], [7.208, 6.598, 22.549], [9.008, 5.36, 20.873], [3.704, 9.32, 22.739], [8.954, 3.749, 24.56], [8.968, 4.149, 18.787], [1.413, 1.324, 17.536], [3.707, 7.851, 24.132], [10.433, 8.163, 16.433], [0.205, 7.853, 24.139], [8.956, 5.19, 23.036], [1.975, 0.076, 20.906], [5.457, 1.306, 24.492], [7.206, 7.85, 24.136], [3.704, 1.345, 22.54], [8.95, 0.215, 20.908], [7.208, 9.317, 22.742], [5.457, 6.556, 24.505], [1.902, 9.287, 19.232], [0.204, 2.602, 24.13], [8.805, 9.204, 17.262], [5.457, 10.434, 23.023], [0.208, 6.601, 22.554], [8.954, 9.001, 24.564], [1.954, 10.437, 23.029], [5.453, 3.748, 24.552], [7.322, 6.631, 20.365], [3.419, 5.405, 18.749], [5.346, 2.453, 19.705], [9.935, 9.208, 14.812], [1.954, 1.31, 24.496], [8.954, 10.437, 23.03], [7.013, 1.479, 20.376], [1.959, 5.19, 23.03], [2.06, 2.617, 20.462], [8.952, 1.307, 24.503], [0.201, 0.252, 18.981], [5.439, 5.931, 20.848], [3.887, 0.816, 12.749], [4.854, 7.136, 13.727], [5.473, 9.667, 17.817], [1.566, 9.678, 17.108], [8.578, 9.339, 12.677], [7.307, 6.045, 16.038], [0.248, 5.293, 18.827], [0.636, 4.787, 15.29], [5.092, 3.12, 16.918], [7.475, 0.52, 18.736], [3.185, 0.529, 18.659], [8.749, 4.832, 12.092], [9.576, 6.363, 16.33], [1.681, 10.265, 14.275], [8.58, 0.971, 16.08], [3.518, 7.04, 16.607]]}, "structure_after_r2SCAN": {"cell_angstrom": [10.5, 10.5, 30.0], "elements": "O Si O Si O O Si Si O Si O Si O O O O Si O O O O Si Si O O O Si O O O O O Si O O O O Si O O O O Si O O Si Si Si O O O Si O O Si O O O O O O Si Si O O O O O Si Si Si Si O O O O O Hf O Hf O Hf O O O O Hf O O O Hf O O O Hf Hf O O O O O Hf O O O Hf O O O O O Hf Hf Hf Hf Hf Hf O O Hf O O O O Hf Hf O Hf O O Hf O Hf O O O O Hf Hf Hf O O O O O O Ba O Ba Ba O Ba Ba O O O O Ba Ba Ba", "tags": "1100011110000011101010000110011010101000100101000000110010011111111111001212111211112212122112111112212212221221121221222122121222221111221212111111111111111111", "positions_angstrom": [[5.91, 8.38, 15.61], [6.112, 1.142, 10.477], [5.775, 4.204, 5.697], [0.482, 7.724, 6.34], [7.397, 4.171, 7.707], [2.829, 4.183, 10.224], [3.243, 0.672, 11.137], [5.031, 8.648, 14.306], [6.261, 4.984, 13.357], [7.151, 4.893, 6.26], [1.87, 5.605, 8.576], [2.647, 4.184, 8.586], [4.549, 8.046, 6.598], [10.038, 4.964, 7.572], [6.796, 2.432, 9.76], [4.82, 8.077, 10.29], [6.013, 6.991, 10.023], [0.224, 9.252, 5.796], [7.473, 7.781, 9.995], [6.677, 8.81, 7.711], [4.509, 1.011, 10.157], [1.114, 0.074, 6.249], [10.056, 5.0, 5.941], [2.691, 8.866, 8.501], [0.391, 0.531, 7.617], [1.053, 5.236, 12.038], [2.547, 5.406, 11.318], [0.072, 7.45, 7.916], [1.223, 1.496, 5.467], [10.073, 5.826, 10.024], [6.317, 1.327, 12.075], [8.544, 4.627, 5.436], [3.208, 8.322, 10.052], [0.797, 4.043, 5.46], [1.897, 1.503, 10.84], [3.434, 2.932, 5.752], [6.889, 10.297, 9.955], [5.918, 7.465, 7.229], [4.088, 4.281, 7.851], [10.306, 6.548, 5.458], [4.311, 5.09, 15.075], [8.363, 1.619, 7.802], [0.286, 5.98, 8.596], [10.428, 3.278, 10.836], [2.669, 10.062, 6.302], [7.341, 5.745, 12.36], [9.507, 0.617, 8.424], [7.537, 9.067, 9.057], [5.611, 6.534, 8.522], [2.092, 7.518, 6.288], [8.942, 9.605, 8.529], [4.738, 3.371, 6.654], [5.58, 1.475, 14.725], [9.893, 1.002, 9.92], [7.131, 2.637, 8.192], [1.788, 3.089, 7.714], [6.366, 5.784, 11.0], [5.706, 2.26, 7.425], [6.842, 6.506, 6.292], [3.66, 5.165, 12.447], [2.831, 9.587, 11.0], [5.321, 0.807, 13.316], [4.724, 5.582, 13.614], [3.661, 9.291, 14.798], [2.56, 6.942, 10.672], [7.772, 7.121, 12.969], [5.764, 9.705, 13.26], [10.318, 1.057, 12.464], [0.264, 1.698, 11.102], [10.147, 4.786, 11.281], [1.808, 2.898, 6.076], [3.081, 8.616, 6.936], [-0.122, 2.853, 18.44], [1.539, 9.09, 24.31], [8.32, 2.78, 20.007], [5.039, 9.088, 24.306], [6.612, 8.342, 18.982], [-0.23, 6.834, 20.152], [1.157, 7.21, 15.341], [3.29, 2.69, 23.872], [2.231, 3.17, 17.283], [3.346, 1.487, 20.192], [5.013, 0.272, 20.655], [1.459, 7.956, 20.472], [3.292, 4.16, 22.481], [6.792, 4.158, 22.49], [1.51, 4.239, 18.902], [1.548, 6.647, 24.254], [-0.138, 8.198, 18.508], [-0.211, 4.162, 22.493], [6.789, 2.686, 23.876], [8.635, 7.978, 20.401], [7.022, 5.506, 18.527], [8.539, 6.646, 24.261], [3.176, 6.752, 20.118], [-0.36, 1.664, 20.206], [7.927, 3.525, 16.91], [3.3, 8.314, 18.796], [1.544, 5.446, 20.642], [1.543, 3.838, 24.302], [6.793, 1.433, 22.29], [8.387, 9.417, 18.943], [3.298, 6.688, 22.296], [-0.218, 1.436, 22.295], [0.292, 1.812, 15.623], [5.042, 5.277, 22.778], [-0.213, 9.408, 22.496], [6.792, 6.686, 22.299], [8.608, 5.458, 20.613], [3.288, 9.408, 22.489], [8.537, 3.837, 24.31], [8.599, 4.236, 18.599], [1.065, 1.456, 17.318], [3.291, 7.939, 23.883], [10.156, 8.273, 16.225], [-0.211, 7.941, 23.89], [8.539, 5.278, 22.786], [1.563, 0.192, 20.657], [5.041, 1.394, 24.242], [6.79, 7.938, 23.886], [3.288, 1.433, 22.29], [8.545, 0.293, 20.648], [6.792, 9.405, 22.492], [5.041, 6.644, 24.256], [1.53, 9.394, 19.002], [-0.212, 2.69, 23.88], [8.474, 9.294, 16.994], [5.04, 10.522, 22.773], [-0.208, 6.689, 22.304], [8.537, 9.089, 24.314], [1.538, 10.525, 22.779], [5.037, 3.836, 24.303], [6.912, 6.72, 20.115], [3.037, 5.519, 18.513], [4.973, 2.566, 19.514], [9.708, 9.356, 14.609], [1.538, 1.398, 24.247], [8.538, 10.525, 22.78], [6.636, 1.545, 20.153], [1.542, 5.278, 22.78], [1.684, 2.726, 20.223], [8.536, 1.395, 24.253], [-0.183, 0.356, 18.716], [5.03, 6.031, 20.599], [3.785, 0.946, 12.662], [4.784, 7.214, 13.518], [5.07, 9.837, 17.57], [1.256, 9.798, 16.869], [8.48, 9.453, 12.516], [7.022, 6.195, 15.961], [-0.143, 5.397, 18.587], [0.287, 4.826, 15.206], [4.854, 3.339, 16.937], [7.084, 0.613, 18.485], [2.822, 0.659, 18.429], [8.748, 4.862, 12.105], [9.299, 6.479, 16.167], [1.476, 10.373, 14.154], [8.238, 1.085, 15.849], [3.224, 7.15, 16.389]]}, "run_times": ["melt and quench of 2 cells with the learned potential PET-MAD, 64 runs (160 atoms): 2,282 to 7,462 s each on 4 vCPUs (AMD EPYC, Intel Xeon).", "r²SCAN relaxation, 126 runs (160 atoms): 100 to 864 s each on 16 vCPUs (AMD EPYC, Intel Xeon).", "HSE06 single point, 4 runs (160 atoms): 441 to 710 s each on 16 vCPUs (AMD EPYC, Intel Xeon)."]}